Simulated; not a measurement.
{"formula": "C9H13ClO4", "space_group": "P2_1", "property": "Bader charges", "method": {"name": "r²SCAN+rVV10, with Bader's analysis of the density", "program": "our DFT code", "known_error": "In our tests on over 100 crystals, our DFT code's and VASP's mean charges of an element differed by 0.01 e in the median, and by about 0.3 e at most, in perchlorates, where our DFT code's match a calculation with all the electrons."}, "notes": ["Sites are numbered by element in the order of the structure's list, and are given only where an element's atoms differ by 0.05 e or more.", "A Bader charge is not an oxidation state: in a salt it's usually smaller, and in an alloy it also counts how the atoms share the space.", "Our own script averages the atoms' charges, and gives any maximum of the density on a bond between two like atoms of a non-metal or metalloid to those atoms.", "The remaining notes are on the crystal's structure and ground state.", "In a crystal of molecules, the gap in r²SCAN+rVV10 was typically 35 to 45% narrower than by G₀W₀ in our tests."], "values": {"mean_charges_e": {"C": 0.35, "H": 0.15, "O": -1.19, "Cl": -0.33}, "charges_of_unlike_sites_e": {"C1": 0.57, "C2": 0.42, "C3": 0.54, "C4": -0.05, "C5": 1.58, "C6": 0.12, "C7": -0.01, "C8": -0.01, "C9": 0.01, "H1": 0.64, "H2": 0.12, "H3": 0.64, "H4": 0.05, "H5": 0.07, "H6": 0.13, "H7": 0.07, "H8": 0.03, "H9": 0.03, "H10": 0.02, "H11": 0.04, "H12": 0.05, "H13": 0.05, "O1": -1.2, "O2": -1.2, "O3": -1.12, "O4": -1.25}, "mean_basin_volumes_Å3": {"C": 8.1, "H": 5.7, "O": 16.1, "Cl": 31.6}}, "structure": {"cell": {"a": 9.318, "b": 4.566, "c": 11.52, "beta": 93.87}, "sites": [["C", "2a", 0.0732, 0, 0.2375], ["C", "2a", 0.0792, 0.3804, 0.7921], ["C", "2a", 0.124, 0.932, 0.3638], ["C", "2a", 0.197, 0.5798, 0.7635], ["C", "2a", 0.2095, 0.5141, 0.9576], ["C", "2a", 0.2725, 0.0659, 0.3908], ["C", "2a", 0.2715, 0.6665, 0.8608], ["C", "2a", 0.384, 0.9595, 0.3111], ["C", "2a", 0.3936, 0.8731, 0.8797], ["H", "2a", -0.001, 0.8753, 0.4918], ["H", "2a", 0.0875, 0.161, 0.7551], ["H", "2a", 0.1382, 0.3521, 0.154], ["H", "2a", 0.1317, 0.6935, 0.3721], ["H", "2a", 0.1432, 0.8825, 0.1808], ["H", "2a", 0.2123, 0.6454, 0.6752], ["H", "2a", 0.2644, 0.3039, 0.39], ["H", "2a", 0.3606, 0.048, 0.2238], ["H", "2a", 0.3708, 1.0316, 0.9471], ["H", "2a", 0.3837, 0.7207, 0.3054], ["H", "2a", 0.4142, 0.9912, 0.8003], ["H", "2a", 0.4911, 0.0307, 0.3428], ["H", "2a", 0.4923, 0.7606, 0.9106], ["O", "2a", 0.0226, 0.0388, 0.4409], ["O", "2a", 0.0775, 0.3042, 0.2177], ["O", "2a", 0.098, 0.3476, 0.9175], ["O", "2a", 0.2495, 0.5191, 0.061], ["Cl", "2a", 0.332, 0.9809, 0.5406]], "relaxed_in": "r²SCAN+rVV10", "starting_structure": "a measured one from the Crystallography Open Database"}, "ground_state": {"method": "r²SCAN+rVV10", "program": "our DFT code", "energy_above_hull_meV_per_atom": 193, "magnetic_order": "none"}, "notes_on_the_results": {"notes": ["The remaining notes are on the crystal's structure and ground state.", "Its volume ends 8% smaller than in the measured structure from which it began. The calculation leaves out thermal and zero-point expansion."]}, "run_times": {"this_property": ["Our DFT code, r²SCAN+rVV10 single point with Bader charges (54 atoms, 84 k-points): 31 s on 16 vCPUs (AMD EPYC)."]}}